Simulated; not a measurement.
{"formula": "ZrTi2NiIr2Al3", "space_group": "Amm2", "property": "Mössbauer parameters", "of": {"nucleus": "193Ir"}, "method": {"name": "r²SCAN", "program": "dft", "known_error": "These runs use's own PAW data, which differ from the ground state's."}, "notes": ["Spin–orbit coupling is left out, which can move the gradients at and beside Ir. In our tests it moved some heavy elements' by next to nothing, and Bi's in Bi₂Se₃ by over half."], "structure": {"cell": {"a": 3.108, "b": 12.526, "c": 7.128}, "sites": [["Zr", "2a", 0, 0, 0], ["Ti", "4d", 0, 0.1962, 0.4072], ["Ni", "2a", 0, 0, 0.6081], ["Ir", "4e", 0.5, 0.1713, 0.1084], ["Al", "2b", 0.5, 0, 0.3526], ["Al", "4e", 0.5, 0.1331, 0.7301]], "relaxed_in": "r²SCAN", "starting_structure": "a calculated one from the Open Quantum Materials Database"}, "values": {"sites": {"Ir": {"isomer_shift_mm_per_s": 1.51, "quadrupole_splitting_mm_per_s": 5.29, "Vzz_1e21_V_per_m2": 34.2, "asymmetry": 0.11, "Vzz_axis": "along a"}}}, "ground_state": {"method": "r²SCAN", "program": "dft", "energy_above_hull_meV_per_atom": 52, "magnetic_order": "none"}, "notes_on_the_results": {"notes": ["The parameters are for atoms at rest. Velocities are for the γ ray of 73 keV. The splitting has the sign of eQVzz, for the ground level's tabulated quadrupole moment Q of +751 mb (Stone, IAEA, INDC(NDS)-0833, 2021).", "By Löwdin's projections in the DFT code, Ir's d orbitals hold 7.99 electrons, and dxy + dx²−y² − (dxz + dyz)/2 − dz² is +0.11, with z along the axis of Vzz. These counts move charge from anions to cations, so they compare only between sites with like neighbours, and to about 0.03 electron. A positive imbalance makes Vzz more positive, but uneven p orbitals, which aren't counted, often outweigh it.", "The isomer shift is against Ir metal, from the density at the nucleus by a straight line that is fitted to the measured shifts of 7 sites. So few sites make the known error itself unsure, and five of them are complex ions, which we calculated in salts of our own choice."]}, "run_times": {"this_property": ["r²SCAN single point with electric field gradients (9 atoms, 2,880 k-points): 4.2 min on 4 vCPUs (Intel Xeon).", "r²SCAN single point with electric field gradients on a coarser k-mesh as a check (9 atoms, 1,320 k-points): 1.8 min on 4 vCPUs (Intel Xeon).", "r²SCAN single point (9 atoms, 660 k-points): 33 s on 4 vCPUs (AMD EPYC).", "Together these used 27 vCPU-minutes."]}}